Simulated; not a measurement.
{"formula": "Cu3TaS4", "space_group": "P-43m", "property": "lattice thermal conductivity", "of": {"temperature_K": 600}, "method": {"name": "the phonons' Boltzmann equation with three-phonon, four-phonon and isotope scattering, and wave-like tunnelling between branches, on forces from r²SCAN", "program": "The DFT code, phono3py 4.13 and FourPhonon 1.3, with our own scripts for the force constants", "known_error": "In our test of r²SCAN near 300 K on 7 crystals with such strongly damped phonons, it was typically a factor of 1.4 from the measured value, and mostly too low."}, "notes": ["The crystal is taken as perfectly ordered, and any mixing of its elements on one kind of site, as in a solid solution, would usually lower the conductivity, and greatly if their masses differ widely.", "The conductivity is a mean over directions, for the perfect lattice as it is at 0 K, whether or not that survives to this temperature.", "The force constants were fitted to the forces in 78 randomly displaced supercells, with Born charges found by perturbation theory with r²SCAN.", "The strongest bonds set the cubic forces' share, which says little of a loosely held atom.", "The carriers' medians are weighted by the heat that each mode carries, and that of the free path needn't be the product of the other two. These medians follow whichever modes still carry the heat, so more scattering can raise them.", "Branches are counted from the lowest at each wavevector.", "The phonons' mesh has 1,331 wavevectors, and a listed mode's share of the heat is that of all its equivalent wavevectors together. The modes nearest Γ also stand for the longer waves that the mesh misses, so their shares, and those of the lowest frequencies, depend on the mesh. The four-phonon rates are sampled at random, so the lifetime and share of a mode that is scattered mostly that way can be far off.", "Tunnelling between branches is in the conductivity, and is left out of the shares of the heat and of the medians.", "The grains' walls are taken to scatter every phonon.", "Wavevectors q are in the reciprocal axes of the conventional cell.", "The values leave out spin–orbit coupling.", "The remaining notes are on the crystal's structure and ground state.", "r²SCAN puts Cu's and Ag's filled d levels too high, so such a compound's gap is typically 0.6 to 1.1 eV too narrow, and can close."], "caution": "Some of these results are doubtful; see the notes after them.", "values": {"conductivity_W_per_m_K": 2.2, "isotopically_pure_conductivity_W_per_m_K": 2.2, "conductivity_in_100_nm_grains_W_per_m_K": 1.5, "frequency_below_which_heat_is_carried_in_100_nm_grains_cm-1": {"50%": 48, "90%": 76}, "percent_of_heat_by_the_lowest_three_branches_in_100_nm_grains": 89, "lattice_thermal_diffusivity_mm2_per_s": 1.1, "isochoric_heat_capacity_MJ_per_m3_K": 1.95, "heat_carriers": {"median_free_path_nm": 34, "median_speed_km_per_s": 1.9, "median_lifetime_ps": 10, "percent_of_heat_capacity_that_carries_half_the_heat": 0.58}, "frequency_below_which_heat_is_carried_cm-1": {"50%": 37, "90%": 69}, "percent_of_heat_by_frequency_cm-1": {"0 to 20": 18, "20 to 30": 25, "30 to 40": 9, "40 to 50": 16, "50 to 60": 16, "60 to 70": 7, "70 to 80": 4, "80 to 90": 2, "over 90": 3}, "percent_of_heat_by_branch": {"1": 29, "2": 33, "3": 31, "4": 3, "5": 1, "6": 1, "7 to 24": 2}, "modes_that_carry_the_most_heat": [{"branch": 3, "at": "q = (1/11, 0, 0)", "equivalent_wavevectors": 6, "frequency_cm-1": 24, "speed_km_per_s": 4.3, "lifetime_ps": 40, "percent_of_heat": 7.2}, {"branch": 1, "at": "q = (1/11, 0, 0)", "equivalent_wavevectors": 6, "frequency_cm-1": 11, "speed_km_per_s": 1.9, "lifetime_ps": 180, "percent_of_heat": 6.8}, {"branch": 2, "at": "q = (1/11, 0, 0)", "equivalent_wavevectors": 6, "frequency_cm-1": 11, "speed_km_per_s": 1.9, "lifetime_ps": 180, "percent_of_heat": 6.8}, {"branch": 3, "at": "q = (1/11, 1/11, 0)", "equivalent_wavevectors": 12, "frequency_cm-1": 30, "speed_km_per_s": 3.6, "lifetime_ps": 21, "percent_of_heat": 4.6}, {"branch": 1, "at": "q = (1/11, 1/11, 0)", "equivalent_wavevectors": 12, "frequency_cm-1": 16, "speed_km_per_s": 2.0, "lifetime_ps": 65, "percent_of_heat": 4.3}, {"branch": 2, "at": "q = (1/11, 1/11, 0)", "equivalent_wavevectors": 12, "frequency_cm-1": 22, "speed_km_per_s": 2.7, "lifetime_ps": 33, "percent_of_heat": 4.2}, {"branch": 3, "at": "q = (2/11, 1/11, 0)", "equivalent_wavevectors": 24, "frequency_cm-1": 48, "speed_km_per_s": 3.5, "lifetime_ps": 10, "percent_of_heat": 3.4}, {"branch": 3, "at": "q = (2/11, 1/11, 1/11)", "equivalent_wavevectors": 24, "frequency_cm-1": 50, "speed_km_per_s": 3.3, "lifetime_ps": 10, "percent_of_heat": 2.9}], "heat_capacity_weighted_anharmonic_linewidth_percent_of_frequency": 6.0, "that_linewidth_without_four_phonon_scattering_percent": 3.7, "cubic_forces_at_classical_thermal_displacements_percent_of_harmonic": 25, "four_phonon_percent_of_heat_carrying_phonons_scattering": 19, "tunnelling_percent_of_conductivity": 5}, "structure": {"cell": {"a": 5.493}, "sites": [["Cu", "3c", 0, 0.5, 0.5], ["Ta", "1b", 0.5, 0.5, 0.5], ["S", "4e", 0.2576, 0.2576, 0.2576]], "relaxed_in": "r²SCAN", "starting_structure": "a calculated one from the Materials Project"}, "ground_state": {"method": "r²SCAN", "program": "dft", "energy_above_hull_meV_per_atom": 0, "magnetic_order": "none"}, "notes_on_the_results": {"notes": ["The conductivity would be 25% higher without four-phonon scattering, and 1% lower in the relaxation-time approximation.", "Our own correction for the longest sound waves, which phono3py's mesh samples poorly, gives 14% of the conductivity.", "Tunnelling isn't calculated again for the mean values without four-phonon scattering, with one isotope of each element and in grains, but is held at 0.12 W/(m K).", "By the fitted force constants, the lowest optical mode at Γ is 85 cm⁻¹, with 90% of its kinetic energy on Cu; and the lowest mode of the waves that double the cell, at X, is 43 cm⁻¹, moving the atoms mostly across the wavevector, with 39% of its kinetic energy on Cu, 38% on Ta and 23% on S.", "At 600 K its phonons are strongly damped. Heat then also shifts their frequencies, which is left out, and can change the value by a third or more.", "A separate calculation of its harmonic spectrum, by frozen waves, found no imaginary mode at its own wavevectors."]}, "run_times": {"this_property": ["Drawing of randomly displaced supercells: 1 s on 4 vCPUs (AMD EPYC).", "r²SCAN single point, 48 runs: from 8 s (40 atoms, 9 k-points) to 18 s (40 atoms, 18 k-points) on 16 vCPUs (AMD EPYC), summing to 10 min.", "r²SCAN single point, 34 runs: from 16 s (24 atoms, 9 k-points) to 38 s (32 atoms, 12 k-points) on 4 vCPUs (AMD EPYC), summing to 16 min.", "r²SCAN DFPT permittivity and Born charges with their ground state (8 atoms, 5×5×5 k-mesh, further k-points of its own for the field's response): 19 s on 4 vCPUs (AMD EPYC).", "phono3py and FourPhonon, phonon Boltzmann transport with three-phonon scattering and randomly sampled four-phonon processes, after a fit of force constants to given forces (8 atoms, 1,331 three-phonon q-points): 46 s on 16 vCPUs (Intel Xeon).", "Together these used 4.0 vCPU-hours."]}}